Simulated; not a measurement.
{"formula": "Mn5OF11", "space_group": "P1", "property": "band gap and magnetic moments under pressure", "method": {"name": "r²SCAN+U (U = 1.7 eV on Mn), from cells of slightly less and more volume with the shape and atoms relaxed, at 0 K", "program": "dft", "known_error": "In our tests of r²SCAN on nine mostly stiff crystals without moments, the gap's dE/d ln V was on average 1.0 eV from the measured one and its dE/dP 7 meV per GPa, though a soft crystal's error per GPa can be many times that, and those tests say nothing of a magnet's slopes."}, "notes": ["The remaining notes are on the crystal's structure and ground state.", "In our tests on five chlorides and bromides, the gap in r²SCAN with a U was up to 1.5 eV too narrow. We have tested no fluoride, whose gap may be several eV too narrow.", "r²SCAN+U can choose the wrong magnetic order, or give one to a crystal that really has none."], "caution": "The crystal's structure or ground state is in some doubt; see the notes after the results.", "values": {"gap_slope_with_pressure_meV_per_GPa": 68.6, "gap_slope_with_log_volume_eV": -1.95, "least_direct_gap_slope_with_log_volume_eV": -1.55, "log_moment_slope_with_log_volume": 0.03, "hydrostatic_bulk_modulus_GPa": 28.5}, "structure": {"cell": {"a": 5.164, "b": 5.654, "c": 9.127, "alpha": 73.03, "beta": 89.53, "gamma": 64.33}, "sites": [["Mn", "1a", 0, 0, 0], ["Mn", "1a", -0.0021, 0.9557, 0.3659], ["Mn", "1a", 0.2903, 0.4325, 0.0861], ["Mn", "1a", 0.5174, 0.9143, 0.8202], ["Mn", "1a", 0.7289, 0.4563, 0.5807], ["O", "1a", 0.3752, 0.7366, 0.0128], ["F", "1a", -0.0192, 0.7602, 0.1903], ["F", "1a", 0.0573, 0.1987, 0.8057], ["F", "1a", 0.1046, 0.1922, 0.1423], ["F", "1a", 0.4184, 0.7095, 0.3999], ["F", "1a", 0.5067, 0.662, 0.7049], ["F", "1a", 0.5837, 0.1876, 0.9572], ["F", "1a", 0.5857, 0.1923, 0.6507], ["F", "1a", 0.5841, 0.2267, 0.2551], ["F", "1a", 0.9129, 0.684, 0.5366], ["F", "1a", 0.9516, 0.6728, 0.9218], ["F", "1a", 0.9838, 0.2261, 0.479]], "relaxed_in": "r²SCAN+U (U = 1.7 eV on Mn)", "starting_structure": "a calculated one from the Materials Project"}, "ground_state": {"method": "r²SCAN+U", "program": "dft", "energy_above_hull_meV_per_atom": 63, "band_gap_eV": 0.47, "magnetic_order": "ferromagnetic", "kind_of_order_is_decided_in_this_method": false}, "notes_on_the_results": {"notes": ["With 2% less and more volume (steps of 0.02 in ln V), and the shape and atoms relaxed, in the same magnetic order, the pressure changes by +0.59 and −0.55 GPa, which is a bulk modulus of 28.5 GPa. Each 1% of volume changes a by 0.45%, b by 0.09% and c by 0.52%, and the angles too.", "The r²SCAN+U gap changes by +43 meV when squeezed and by −35 meV when stretched, so dE/d ln V is −1.95 eV and dE/dP is 68.6 meV per GPa.", "The least direct gap changes by +34 meV when squeezed and by −28 meV when stretched, so its dE/d ln V is −1.55 eV and its dE/dP is 54.3 meV per GPa.", "The integral of the spin density's size, which is 1.33 μB per atom, changes by −0.06% when squeezed and by +0.05% when stretched, so d ln m/d ln V is 0.03. The net moment doesn't change.", "The remaining notes are on the crystal's structure and ground state.", "Learned potentials relaxed some other structures of this formula and put them higher, and DFT didn't calculate them, so one may still be lower.", "The magnetic order is undecided, since the lowest states are too close to rank with confidence."]}, "run_times": {"this_property": ["r²SCAN+U relaxation in a fixed cell, 11 runs (17 atoms, 168 k-points, spin-polarised): from 94 s (2 steps) to 4.2 min (6 steps) on 16 vCPUs (Intel Xeon), summing to 31 min.", "r²SCAN+U single point with band energies, 3 runs (17 atoms, 168 k-points, bands at 96 k-points, spin-polarised): 74 to 86 s each on 16 vCPUs (Intel Xeon), summing to 4.0 min.", "Together these used 9.3 vCPU-hours."]}}